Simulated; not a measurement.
{"guest": "O", "face": "IrSi(011)", "about": "O on the face and between the atoms under it. That bears on whether it gathers at the face of a growing film of IrSi, or is buried in it. The face was cut from the crystal with a = 5.56, b = 3.29, c = 6.27 Å, with Si outermost.", "coverage": "1 O atom in the cell, or 1.3 on each nm²", "method": "Plane-wave PAW DFT in VASP 6.6.1, with its usual datasets at 450 eV. rev-vdW-DF2 made the structures, from the proposals of the learned potential PET-MAD. RPBE, BEEF-vdW and r²SCAN+rVV10 are single points on those, with all lengths scaled to each one's own lattice. The face is an ideal one, in a small cell with no other defect, and energies are electronic unless they say otherwise. The slab is Ir32Si32, 10.3 Å thick with its lowest 20 atoms held, in a cell of 0.79 nm² by 24.1 Å. Its k-mesh is 3×3 for structures and 4×4 shifted for energies, which are extrapolated from a Gaussian smearing of 0.2 eV, and have a dipole correction. The slab's runs have no spin, and each state was tested for a magnet from one start in rev-vdW-DF2. Against rev-vdW-DF2's, lengths are +0.6% in RPBE, +0.3% in BEEF-vdW, -0.5% in r²SCAN+rVV10. A depth is measured from the surface that a ball of radius 4 Å traces as it rolls over the film's nuclei. An atom is on the face where that is negative, shallow down to 2.15 Å, and deep from there to 4.3 Å.", "search": "PET-MAD relaxed 224 starts of the atom, on the face and under it, and found 42 minima that leave the other atoms on their sites. DFT relaxed the lowest few of each zone. A zone's state is the lowest that ended there. Any structure in which whole planes of the film had slid was set aside, even if lower, since these values are for the unfaulted film. PET-MAD then tried 96 bands between near minima, and 48 pushes of the atom. A top is the highest saddle that DFT converged on the lowest route that was found between two states, and was followed down on both sides. A route may begin at any site on the face whose depth is less than −0.8 Å, since moves along the face are taken to be easier. A lower state or route may exist, and a hop this near the face needn't have the bulk's barrier. Last, as a test, each buried state with a film atom over 0.6 Å off its clean site was shaken at random, by about 0.08 Å an atom, and relaxed again. One such shake can miss an unstable state.", "known_errors": ["Our check against measurements, mostly quoted ones, had only lone atoms in pure metals, with no halogen and only two on a lattice site. It added the interstitials' zero-point energies. For the deepest H's energy against the enthalpy of solution in the bulk, in 14 cases (H), rev-vdW-DF2 was off by a mean 0.11 eV (24% of their mean size), and by 21% in the changes between them, which met our mark. The first figure is 42% in RPBE, 52% in BEEF-vdW and 23% in r²SCAN+rVV10. For the face's state against the deepest, beside the enthalpy of segregation, in 15 cases (C, S, Si and H), rev-vdW-DF2 was off by a mean 0.29 eV (23% of their mean size), and by 56% in the changes between them, which missed our mark. The first figure is 25% in RPBE, 25% in BEEF-vdW and 30% in r²SCAN+rVV10. Those on a lattice site were off by 0.70 eV (50%) and 0.75 eV (79%), against measurements that we had marked beforehand as weak.", "For the barriers against measured ones, most of which are of diffusion in the bulk and were set beside the inner hop's, in 15 cases (C, H, N and O), rev-vdW-DF2 was off by a mean 0.24 eV (18% of their mean size), and by 34% in the changes between them, which missed our mark. The first figure is 17% in RPBE, 19% in BEEF-vdW and 19% in r²SCAN+rVV10.", "In random samples, the differences between a case's states and tops moved by a mean 0.01 eV (1% of their mean size) and at most 0.10 eV, in 174 cases, with two more k-points each way in rev-vdW-DF2. Lone atoms' formation energies then moved by a mean 0.01 eV (1% of their mean size) and at most 0.14 eV, in 171 cases. The Bader charges' grid wasn't tested.", "Our DFT code, a second code with its own datasets, differed on the energies between states and tops by a mean 0.02 eV (1% of their mean size) and at most 0.14 eV, in 122 cases, and in r²SCAN+rVV10 by a mean 0.02 eV (1% of their mean size) and at most 0.15 eV, in 122 cases. It didn't repeat the formation energies.", "On lattice sites, a larger slab moved those differences in rev-vdW-DF2 by a mean 0.11 eV (13% of their mean size) and at most 0.53 eV, in 18 cases, and the formation energies by a mean 0.09 eV (5% of their mean size) and at most 0.59 eV, in 20 cases.", "Between the atoms, a larger slab moved those differences in rev-vdW-DF2 by a mean 0.08 eV (4% of their mean size) and at most 0.37 eV, in 9 cases, and the formation energies by a mean 0.05 eV (4% of their mean size) and at most 0.20 eV, in 9 cases.", "With three times the starts, on the same potential, 1 of 119 states and 1 of 15 tops were new or over 0.05 eV lower."], "states": {"on the face": {"formation_energy_eV": {"from": "H2O less H2, in the gas", "rev-vdW-DF2": 0.05, "RPBE": 0.37, "BEEF-vdW": 0.09, "r²SCAN+rVV10": 0.02, "range": "0.35 eV, 264% of their mean size", "signs": "too near zero to tell"}, "in_rev-vdW-DF2": {"depth_Å": -1.55, "height_over_the_clean_face's_outermost_atoms_Å": 1.08, "nearest_neighbours_Å": {"Si": [1.63]}, "bader_charge_e": -1.23, "largest_move_of_a_film_atom_Å": 0.25, "strain_energy_of_the_film_without_its_guests_on_the_structures_mesh_eV": 0.27, "wavenumbers_cm-1": "196 335 720", "it_and_its_neighbours_Å": "O 0.00 0.00 1.08; Si 1.32 0.14 0.13"}}, "shallow": {"formation_energy_eV": {"from": "H2O less H2, in the gas", "rev-vdW-DF2": 1.88, "RPBE": 2.37, "BEEF-vdW": 2.06, "r²SCAN+rVV10": 1.94, "range": "0.49 eV, 24% of their mean size", "signs": "agree"}, "energy_over_that_on_the_face_eV": {"rev-vdW-DF2": 1.83, "RPBE": 1.99, "BEEF-vdW": 1.97, "r²SCAN+rVV10": 1.92, "range": "0.16 eV, 8% of their mean size", "signs": "agree"}, "in_rev-vdW-DF2": {"depth_Å": 1.59, "height_over_the_clean_face's_outermost_atoms_Å": -2.25, "nearest_neighbours_Å": {"Si": [1.71, 1.72], "Ir": [2.05]}, "bader_charge_e": -1.49, "largest_move_of_a_film_atom_Å": 0.72, "strain_energy_of_the_film_without_its_guests_on_the_structures_mesh_eV": 2.11, "wavenumbers_cm-1": "271 608 710", "it_and_its_neighbours_Å": "O 0.00 0.00 -2.25; Si 0.84 0.41 -0.82; Si -1.71 -0.16 -2.29; Ir 0.70 -0.73 -4.04"}}, "deep": {"formation_energy_eV": {"from": "H2O less H2, in the gas", "rev-vdW-DF2": 2.14, "RPBE": 2.71, "BEEF-vdW": 2.45, "r²SCAN+rVV10": 2.31, "range": "0.57 eV, 24% of their mean size", "signs": "agree"}, "energy_over_that_on_the_face_eV": {"rev-vdW-DF2": 2.09, "RPBE": 2.34, "BEEF-vdW": 2.35, "r²SCAN+rVV10": 2.29, "range": "0.26 eV, 11% of their mean size", "signs": "agree"}, "in_rev-vdW-DF2": {"depth_Å": 2.7, "height_over_the_clean_face's_outermost_atoms_Å": -3.37, "nearest_neighbours_Å": {"Si": [1.71, 1.72]}, "bader_charge_e": -1.48, "largest_move_of_a_film_atom_Å": 0.54, "strain_energy_of_the_film_without_its_guests_on_the_structures_mesh_eV": 1.24, "wavenumbers_cm-1": "226 323 686", "it_and_its_neighbours_Å": "O 0.00 0.00 -3.37; Si -0.90 -1.02 -2.32; Si 0.87 0.90 -4.54"}}}, "barriers": {"rates": "By transition-state theory for one atom, at kT/h over the highest in free energy of the top and the two states, with no tunnelling or count of equivalent paths. Only that atom vibrates, harmonically and as in rev-vdW-DF2, with modes under 50 cm⁻¹ raised to that. At a top it has the two modes across its own motion.", "°C": [200, 300, 400], "from the face to the shallow state": {"route": "PET-MAD's route has 3 saddles, of which DFT tried the highest 3. DFT tried the tops of 3 routes.", "inward": {"barrier_eV": {"rev-vdW-DF2": 2.63, "RPBE": 2.81, "BEEF-vdW": 2.77, "r²SCAN+rVV10": 2.87, "range": "0.24 eV, 9% of their mean size"}, "rev-vdW-DF2_zero_point_change_to_the_top_eV": -0.01, "rev-vdW-DF2_prefactor_at_300_°C_per_s": "4.1e+12", "log10_rate_constant_per_s": {"rev-vdW-DF2": [-15.3, -10.4, -7.0], "RPBE": [-17.3, -12.0, -8.4], "BEEF-vdW": [-16.9, -11.7, -8.1], "r²SCAN+rVV10": [-17.9, -12.6, -8.8], "range": [2.6, 2.2, 1.8]}}, "outward": {"barrier_eV": {"rev-vdW-DF2": 0.8, "RPBE": 0.82, "BEEF-vdW": 0.8, "r²SCAN+rVV10": 0.95, "range": "0.15 eV, 18% of their mean size"}, "rev-vdW-DF2_zero_point_change_to_the_top_eV": -0.03, "rev-vdW-DF2_prefactor_at_300_°C_per_s": "7.0e+12", "log10_rate_constant_per_s": {"rev-vdW-DF2": [4.6, 6.1, 7.1], "RPBE": [4.4, 5.9, 7.0], "BEEF-vdW": [4.5, 6.0, 7.1], "r²SCAN+rVV10": [3.0, 4.7, 6.0], "range": [1.6, 1.4, 1.1]}}, "top_in_rev-vdW-DF2": {"depth_Å": 1.93, "height_over_the_clean_face's_outermost_atoms_Å": -2.39, "nearest_neighbours_Å": {"Si": [1.69], "Ir": [2.09, 2.12]}, "bader_charge_e": -1.31, "largest_move_of_a_film_atom_Å": 0.92, "strain_energy_of_the_film_without_its_guests_on_the_structures_mesh_eV": 2.36, "wavenumbers_cm-1": "426 704", "it_and_its_neighbours_Å": "O 0.00 0.00 -2.39; Si -1.34 0.97 -2.06; Ir -0.48 -1.75 -3.43; Ir 1.61 0.16 -3.75"}, "minima_on_its_two_sides_in_rev-vdW-DF2": {"outer": {"is": "shallow", "depth_Å": 1.73, "eV_against_the_top_on_the_structures_mesh": -0.07}, "inner": {"is": "deep", "depth_Å": 2.33, "eV_against_the_top_on_the_structures_mesh": -0.09}}}, "from the shallow state to the deep state": {"route": "PET-MAD's route has 2 saddles, of which DFT tried the highest 2. DFT tried the tops of 3 routes.", "inward": {"barrier_eV": {"rev-vdW-DF2": 0.76, "RPBE": 0.85, "BEEF-vdW": 0.81, "r²SCAN+rVV10": 0.91, "range": "0.15 eV, 18% of their mean size"}, "rev-vdW-DF2_zero_point_change_to_the_top_eV": -0.04, "rev-vdW-DF2_prefactor_at_300_°C_per_s": "7.6e+12", "log10_rate_constant_per_s": {"rev-vdW-DF2": [5.1, 6.5, 7.5], "RPBE": [4.2, 5.8, 6.9], "BEEF-vdW": [4.5, 6.0, 7.1], "r²SCAN+rVV10": [3.5, 5.2, 6.3], "range": [1.6, 1.3, 1.2]}}, "outward": {"barrier_eV": {"rev-vdW-DF2": 0.5, "RPBE": 0.5, "BEEF-vdW": 0.43, "r²SCAN+rVV10": 0.54, "range": "0.11 eV, 22% of their mean size"}, "rev-vdW-DF2_zero_point_change_to_the_top_eV": -0.01, "rev-vdW-DF2_prefactor_at_300_°C_per_s": "4.7e+12", "log10_rate_constant_per_s": {"rev-vdW-DF2": [7.4, 8.4, 9.0], "RPBE": [7.5, 8.4, 9.0], "BEEF-vdW": [8.2, 9.0, 9.6], "r²SCAN+rVV10": [7.0, 8.0, 8.7], "range": [1.2, 1.0, 0.9]}}, "top_in_rev-vdW-DF2": {"depth_Å": 2.13, "height_over_the_clean_face's_outermost_atoms_Å": -2.91, "nearest_neighbours_Å": {"Si": [1.75, 1.9, 2.04], "Ir": [2.06]}, "bader_charge_e": -1.47, "largest_move_of_a_film_atom_Å": 0.64, "strain_energy_of_the_film_without_its_guests_on_the_structures_mesh_eV": 1.35, "wavenumbers_cm-1": "421 589", "it_and_its_neighbours_Å": "O 0.00 0.00 -2.91; Si -1.46 -0.74 -2.28; Si 0.27 1.09 -4.44; Si 1.42 0.14 -1.45; Ir 1.40 -1.22 -3.78"}, "minima_on_its_two_sides_in_rev-vdW-DF2": {"outer": {"is": "shallow", "depth_Å": 1.59, "eV_against_the_top_on_the_structures_mesh": -0.77}, "inner": {"is": "deep", "depth_Å": 2.69, "eV_against_the_top_on_the_structures_mesh": -0.5}}}}, "doubts": ["Some of these results are doubtful; see the notes after them."], "notes_on_the_results": {"doubts": ["The deep state has a whole plane of the film shifted sideways by 0.3 Å, so its energy may depend on the slab's size."]}, "run_times": ["rev-vdW-DF2 single points on a crystal at several volumes in VASP (8 atoms): 931 s on 16 vCPUs (AMD EPYC).", "RPBE single points on a crystal at several volumes in VASP (8 atoms): 225 s on 16 vCPUs (AMD EPYC).", "BEEF-vdW single points on a crystal at several volumes in VASP (8 atoms): 875 s on 16 vCPUs (AMD EPYC).", "r²SCAN+rVV10 single points on a crystal at several volumes in VASP (8 atoms): 589 s on 16 vCPUs (AMD EPYC).", "a search with the learned potential PET-MAD, 6 runs (64 to 65 atoms): 18 to 4,285 s each on 16 vCPUs (AMD EPYC).", "rev-vdW-DF2 relaxation of a slab in VASP, with the learned potential PET-MAD choosing the steps, 16 runs (64 to 65 atoms): 460 to 2,046 s each on 16 vCPUs (AMD EPYC, Intel Xeon).", "rev-vdW-DF2 single point on a slab in VASP, with Bader's charges by critic2, 7 runs (64 to 65 atoms): 381 to 665 s each on 16 vCPUs (AMD EPYC).", "RPBE, BEEF-vdW and r²SCAN+rVV10 single points on a slab in VASP, 6 runs (64 to 65 atoms): 1,729 to 2,964 s each on 16 vCPUs (AMD EPYC, Intel Xeon).", "rev-vdW-DF2 test for spin in VASP (64 atoms): 1,241 s on 16 vCPUs (AMD EPYC).", "rev-vdW-DF2 test for spin, force constants of a guest, and single point without it in VASP, 5 runs (65 atoms): 1,591 to 2,592 s each on 16 vCPUs (AMD EPYC, Intel Xeon).", "rev-vdW-DF2 search for a saddle in VASP, with the learned potential PET-MAD choosing the steps, 9 runs (65 atoms): 1,289 to 2,441 s each on 16 vCPUs (AMD EPYC, Intel Xeon).", "rev-vdW-DF2 relaxations from a saddle's two sides in VASP, with the learned potential PET-MAD choosing the steps, 2 runs (65 atoms): 1,970 to 2,343 s each on 16 vCPUs (AMD EPYC).", "rev-vdW-DF2 band between two minima in VASP, with the learned potential PET-MAD choosing the steps (65 atoms): 8,106 s on 32 vCPUs (AMD EPYC).", "rev-vdW-DF2 relaxation of a molecule, and its single points in four functionals, in VASP, 2 runs (2 to 3 atoms): 132 to 209 s each on 16 vCPUs (AMD EPYC)."]}